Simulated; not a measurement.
{"formula": "C4H16B10", "space_group": "C2/c", "property": "refractive index and optical absorption", "method": {"name": "r²SCAN+rVV10 by independent particles, moved to HSE06's gap, without excitons, local fields, phonons or spin–orbit coupling", "program": "dft", "known_error": "In our tests on three crystals of molecules or rare-gas atoms the refractive index was 6 to 9% too high, partly because their relaxed cells are denser than the measured ones."}, "notes": ["The onsets rest on HSE06's gap, which is too narrow in such crystals, and leave out excitons, which lower a real edge and so take back much of that error, or reverse it. In our two tests, that gap lay 0.3 and 0.4 eV above the measured edge of absorption.", "Coordinates of k are in the reciprocal axes of the conventional cell.", "The remaining notes are on the crystal's structure and ground state.", "In a crystal of molecules, the gap in r²SCAN+rVV10 was typically 35 to 45% narrower than by G₀W₀ in our tests."], "values": {"refractive_index_at_long_wavelengths": 1.74, "electronic_permittivity": 3.03, "refractive_index_at_589_nm": 1.76, "refractive_index_at_589_nm_by_polarisation": {"along b": 1.75, "along c": 1.76, "perpendicular to the bc plane": 1.78}, "birefringence_at_long_wavelengths": 0.028, "birefringence_at_589_nm": 0.031, "abbe_number": 48, "onset_of_direct_absorption_at_1_per_μm_eV": 7.16, "onset_above_band_gap_eV": 0.06, "onset_of_direct_absorption_at_10_per_μm_eV": 7.42, "direct_absorption_at_589_nm_per_μm": 0, "efficiency_of_an_ideal_solar_cell_0.5_μm_thick_by_direct_absorption_percent": 0.0}, "structure": {"cell": {"a": 14.473, "b": 6.728, "c": 11.276, "beta": 113.63}, "sites": [["C", "8f", 0.0006, 0.0265, 0.3215], ["C", "8f", 0.2, 0.0691, 0.85], ["H", "8f", 0.0009, 0.1182, 0.8635], ["H", "8f", 0.0012, 0.4225, 0.8877], ["H", "8f", 0.1097, 0.193, 0.0886], ["H", "8f", 0.1134, 0.1934, 0.5236], ["H", "8f", 0.1867, 0.4381, 0.3443], ["H", "8f", 0.2025, 0.1531, 0.7685], ["H", "8f", 0.1931, 0.176, 0.9188], ["H", "8f", 0.2272, 0.4949, 0.6028], ["B", "8f", 0.0007, 0.4306, 0.3289], ["B", "8f", 0.0659, 0.2177, 0.1565], ["B", "8f", 0.0681, 0.2176, 0.4108], ["B", "8f", 0.1093, 0.3494, 0.305], ["B", "8f", 0.1116, 0.0854, 0.3059]], "relaxed_in": "r²SCAN+rVV10", "starting_structure": "a measured one from the Crystallography Open Database"}, "ground_state": {"method": "r²SCAN+rVV10", "program": "dft", "energy_above_hull_meV_per_atom": 2, "magnetic_order": "none"}, "notes_on_the_results": {"notes": ["Every transition is moved up by 0.84 eV, which makes the least direct gap 7.10 eV, as in HSE06. That is also its band gap.", "The transition across r²SCAN+rVV10's least direct gap, at the zone-boundary point k = (1, 0, 0), is weak: its Kane energy 2|p|²/m is 0.89 eV, as a mean over polarisations. The first transition at that point whose mean Kane energy is 1 eV or more lies 0.17 eV higher.", "Some polarisation reaches 1 per μm at 7.11 eV, and at 7.33 eV all of them do, a spread of 0.22 eV. The first polarisation lies along a and the last along b, 90° apart.", "Up to 14 eV, the mean ε₂, smoothed by 0.1 eV, has peaks of 5.3 at 8.4 eV and 5.8 at 10.1 eV.", "The remaining notes are on the crystal's structure and ground state.", "Its volume ends 6% smaller than in the measured structure from which it began. The calculation leaves out thermal and zero-point expansion."]}, "run_times": {"this_property": ["HSE06 single point with band energies (60 atoms, 12 k-points, bands at 5 k-points): 30 s on 16 vCPUs (Intel Xeon).", "r²SCAN+rVV10 single point with independent-particle optics (60 atoms, 45 k-points, 201 bands, k·p interpolation between the k-points): 31 s on 16 vCPUs (AMD EPYC).", "r²SCAN+rVV10 single point with independent-particle optics (60 atoms, 45 k-points, 1 k-point for the optics, 98 empty bands): 20 s on 16 vCPUs (AMD EPYC).", "Together these used 22 vCPU-minutes."]}}